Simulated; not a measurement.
{"material": "amorphous SiO₂/largely crystalline HfO₂ with an oxide layer of 75% Lu and 25% Dy", "family": "dipole layers between amorphous silica and largely crystalline hafnia", "design": {"dopant": "Dy", "codopant": "Lu", "share": 75}, "added_cations_1e14_per_cm2": {"Dy": 1.81, "Lu": 5.44}, "method": "Learned potentials made this structure. NEP89 quenched the two films, and PET-MAD relaxed them, and then, with every mass set to 25 u, melted the middle of the stack at 5000 K, held it at 3200 K for 4.5 ps, cooled it to 1400 K in 9 ps and then to 100 K, and relaxed it. r²SCAN in our DFT code at 500 eV (PAW, Γ point, dipole correction) then relaxed it for up to 12 steps, towards 0.12 eV/Å. Atoms tagged 0 stayed where the potentials put them, and those tagged 2 moved as one body. The undoped stacks' and crystalline oxides' values were calculated beforehand in our DFT code, with the same PAW files. A threshold shift is the vacuum step of a blank, which is the same stack with a layer of HfO₂, less this stack's. The learned potential is poor for open 4f shells, so it melted Y in place of Dy, and only the DFT relaxation tells the two apart. There Dy is trivalent, with its 4f electrons held in the core, so their levels are left out of the gap.", "check_against_measurements": "This method missed its check: for six elements, differences between mean shifts were 0.32 V off, where 0.25 was allowed and predicting no change gives 0.44. That supports a large change's direction, and not its size. The other quantities are unchecked. Measured with Dy alone, in other stacks: about −0.25 V from a 1 nm cap, of which an unknown share reached the interface (Van Elshocht et al., Journal of Vacuum Science and Technology B 27, 209, 2009). No measured shift was compared for Lu.", "limits": "There is no silicon channel, gate metal or fixed charge, and the layer was put at the interface by hand. The potentials have no explicit long-range electrostatics. PET-MAD's energies favour large dipoles more than r²SCAN's do, so it probably exaggerates differences between layers. The slab's free faces can set its gap. The melt's height is fixed by an assumed volume for each oxide, which the added thickness mostly repeats.", "note": "This is one small glass. Its step scatters from glass to glass by 0.6 to 1.2 V, depending on the layer, so only the mean of many is a prediction. A state's shares are as our DFT code divides it among the atoms, and another division would give other shares.", "caution": "Some of these results are doubtful; see the notes after them.", "zero_of_the_shifts": "The blank only adds HfO₂ to HfO₂, which should shift nothing, yet its vacuum step lies 0.26 ± 0.05 V from that of the stack with no layer, for an unknown cause. So the zero of these shifts is unsure by about that much, and those from the blank were mostly more negative than the measured ones.", "threshold_shift_of_all_cells_V": {"mean": -0.384, "standard_error": 0.072, "cells": 127, "mean_from_the_stack_with_no_layer": -0.117}, "r2SCAN": {"vacuum_step_hafnia_less_silica_eV": -1.621, "slab_gap_eV": 3.876, "highest_filled_state_shares": {"O": 0.9, "Si": 0.04, "Hf": 0.0, "Lu": 0.06, "Dy": 0.0}, "lowest_empty_state_shares": {"O": 0.42, "Si": 0.0, "Hf": 0.55, "Lu": 0.01, "Dy": 0.03}, "threshold_shift_V": 0.331, "largest_force_left_eV_per_angstrom": 0.118, "dopants": {"Dy": {"effective_coordination_number": 6.1, "oxygen_bond_angstrom": 2.293, "share_of_its_oxygens_on_Si": 0.31, "share_of_its_oxygens_on_Hf": 0.69}, "Lu": {"effective_coordination_number": 5.23, "oxygen_bond_angstrom": 2.197, "share_of_its_oxygens_on_Si": 0.34, "share_of_its_oxygens_on_Hf": 0.76}}, "Si_O_Si_bridges": 42, "oxygens_on_one_Si": 12, "O_O_bonds": 0}, "structure_from_the_learned_potentials": {"cell_angstrom": [10.5, 10.5, 29.0], "elements": "O Si O Si O O O Si Si Si Si O O O O O O O Si O O O O O O O O Si Si O O O Si Si Si Si O O O O O Si O Si Si O O Si O O O Si Si Si O O Si O O O O O O O O O O Si Si O O Si O O O Hf Hf O O O O Hf Hf O O Hf O O O Hf Hf O Hf O O O O O O Hf Hf Hf O Hf Hf O O O O O O O O O Hf Hf Hf O O O O Hf Hf O O O Hf O O Hf O Hf Hf O Hf O O O O Hf O O O O Lu O O Dy O O O Lu O O O O Lu Lu O Dy Lu O O Lu", "tags": "00011100100010000111001100100010110000110000111000011111110011111011111012211122112222122111112111222211121111111112222122222211112121212212222211111111111111111111", "positions_angstrom": [[5.39, 8.342, 5.706], [2.246, 3.444, 5.79], [2.34, 6.485, 7.774], [2.839, 10.025, 12.567], [8.88, 5.412, 10.343], [8.866, 2.352, 13.978], [1.194, 2.421, 5.072], [0.856, 8.887, 6.288], [8.948, 4.121, 9.357], [4.861, 2.137, 6.404], [2.404, 6.354, 6.145], [0.125, 1.775, 7.397], [9.963, 9.67, 10.078], [1.341, 10.381, 5.851], [5.27, 7.155, 8.022], [6.27, 3.005, 6.416], [5.158, 4.375, 8.265], [3.755, 3.088, 10.314], [2.577, 2.106, 10.869], [4.869, 6.492, 12.559], [3.773, 2.955, 5.497], [7.704, 4.504, 8.3], [10.104, 7.652, 11.583], [0.746, 3.825, 14.324], [3.962, 6.274, 5.776], [1.108, 8.76, 7.886], [1.869, 8.353, 10.169], [6.443, 4.4, 7.269], [5.823, 9.786, 6.32], [7.312, 9.922, 5.731], [7.653, 0.325, 10.326], [1.628, 7.661, 5.55], [4.123, 5.636, 13.724], [7.316, 1.884, 10.635], [0.986, 2.712, 8.377], [5.941, 8.342, 8.877], [6.418, 5.698, 6.277], [5.719, 9.681, 7.948], [3.17, 0.745, 11.557], [9.341, 5.057, 16.109], [4.353, 1.982, 7.956], [0.433, 1.247, 5.894], [5.031, 0.62, 5.846], [8.786, 10.09, 6.283], [0.521, 8.864, 10.989], [5.239, 8.14, 10.324], [2.761, 10.135, 14.201], [1.553, 7.498, 8.787], [9.752, 8.802, 6.02], [9.444, 0.815, 5.432], [1.853, 4.984, 5.455], [2.115, 3.517, 13.454], [10.212, 6.177, 10.85], [5.167, 8.004, 11.953], [1.229, 9.608, 12.283], [1.742, 2.79, 12.063], [9.021, 0.868, 14.473], [8.621, 2.762, 10.161], [0.121, 3.906, 9.024], [8.699, 10.322, 7.899], [7.564, 8.421, 9.227], [6.185, 2.372, 9.607], [6.812, 2.171, 12.104], [0.452, 6.492, 9.429], [1.62, 1.824, 9.591], [2.088, 3.343, 7.389], [0.327, 5.341, 12.07], [8.471, 9.789, 9.403], [4.824, 3.005, 9.1], [9.245, 9.977, 13.633], [6.434, 8.596, 12.696], [5.295, 6.881, 6.42], [4.896, 4.508, 17.374], [7.759, 0.613, 23.924], [7.43, 9.363, 22.11], [8.05, 5.708, 19.868], [4.456, 3.114, 15.875], [5.768, 8.816, 15.767], [10.199, 0.618, 23.873], [4.902, 9.369, 21.914], [7.201, 7.52, 20.126], [7.841, 3.871, 17.066], [1.068, 4.113, 22.399], [2.508, 4.112, 23.926], [4.949, 7.618, 23.872], [8.904, 5.863, 23.499], [8.243, 5.331, 13.491], [7.758, 4.113, 23.928], [2.181, 2.363, 22.111], [0.221, 2.272, 19.587], [10.073, 5.453, 13.909], [2.941, 2.556, 14.483], [9.808, 6.791, 16.878], [7.34, 5.741, 17.973], [2.509, 0.612, 23.925], [9.014, 1.071, 19.554], [1.29, 6.352, 17.459], [1.091, 0.59, 20.304], [7.431, 2.364, 22.112], [3.653, 5.862, 23.5], [3.654, 9.361, 23.499], [6.318, 4.114, 22.4], [9.709, 6.398, 18.96], [1.221, 6.048, 19.501], [1.467, 9.756, 18.691], [2.181, 9.363, 22.111], [1.077, 4.051, 20.187], [0.022, 7.186, 14.931], [3.801, 8.799, 12.311], [6.496, 4.208, 20.283], [6.833, 2.262, 18.124], [2.634, 3.897, 16.629], [10.378, 0.745, 15.484], [3.118, 5.663, 19.113], [7.518, 2.363, 19.959], [1.067, 0.613, 22.4], [8.904, 2.364, 23.501], [10.199, 4.118, 23.869], [10.153, 2.37, 21.915], [9.942, 9.317, 18.308], [7.759, 7.613, 23.925], [1.068, 7.613, 22.397], [8.904, 9.363, 23.5], [2.508, 7.612, 23.923], [10.152, 9.372, 21.914], [10.152, 5.872, 21.914], [6.449, 7.897, 17.41], [6.988, 9.664, 18.192], [4.065, 2.21, 19.192], [3.314, 5.892, 17.019], [2.181, 5.862, 22.111], [5.088, 0.764, 18.553], [6.318, 7.613, 22.399], [1.318, 7.931, 20.086], [6.318, 0.612, 22.399], [0.996, 1.298, 17.968], [7.431, 5.862, 22.113], [10.2, 7.618, 23.87], [1.691, 9.197, 16.676], [3.654, 2.362, 23.501], [4.903, 2.369, 21.917], [4.948, 4.117, 23.872], [4.949, 0.615, 23.871], [4.902, 5.872, 21.916], [4.479, 4.164, 19.481], [5.049, 4.372, 14.216], [3.628, 6.439, 15.058], [0.713, 9.305, 14.643], [8.939, 3.77, 19.576], [4.51, 7.459, 17.524], [3.558, 9.983, 18.415], [7.433, 8.923, 14.441], [2.812, 4.924, 13.085], [4.598, 1.17, 16.54], [9.463, 2.666, 17.215], [6.434, 0.643, 20.29], [0.931, 2.623, 16.158], [3.779, 9.578, 16.167], [8.176, 7.813, 16.257], [8.414, 9.369, 20.001], [8.914, 0.525, 17.329], [6.674, 3.233, 15.676], [7.809, 0.36, 15.478], [7.13, 3.569, 13.579]]}, "structure_after_r2SCAN": {"cell_angstrom": [10.5, 10.5, 29.0], "elements": "O Si O Si O O O Si Si Si Si O O O O O O O Si O O O O O O O O Si Si O O O Si Si Si Si O O O O O Si O Si Si O O Si O O O Si Si Si O O Si O O O O O O O O O O Si Si O O Si O O O Hf Hf O O O O Hf Hf O O Hf O O O Hf Hf O Hf O O O O O O Hf Hf Hf O Hf Hf O O O O O O O O O Hf Hf Hf O O O O Hf Hf O O O Hf O O Hf O Hf Hf O Hf O O O O Hf O O O O Lu O O Dy O O O Lu O O O O Lu Lu O Dy Lu O O Lu", "tags": "00011100100010000111001100100010110000110000111000011111110011111011111012211122112222122111112111222211121111111112222122222211112121212212222211111111111111111111", "positions_angstrom": [[5.39, 8.342, 5.706], [2.246, 3.444, 5.79], [2.34, 6.485, 7.774], [2.936, 10.131, 12.453], [8.862, 5.392, 10.341], [9.187, 2.898, 13.663], [1.194, 2.421, 5.072], [0.856, 8.887, 6.288], [8.951, 4.112, 9.336], [4.861, 2.137, 6.404], [2.404, 6.354, 6.145], [0.125, 1.775, 7.397], [9.962, 9.574, 10.09], [1.341, 10.381, 5.851], [5.27, 7.155, 8.022], [6.27, 3.005, 6.416], [5.158, 4.375, 8.265], [3.734, 3.189, 10.267], [2.6, 2.182, 10.839], [5.144, 6.648, 12.389], [3.773, 2.955, 5.497], [7.704, 4.504, 8.3], [10.181, 7.601, 11.661], [0.969, 4.372, 14.202], [3.962, 6.274, 5.776], [1.108, 8.76, 7.886], [1.897, 8.276, 10.191], [6.443, 4.4, 7.269], [5.823, 9.786, 6.32], [7.312, 9.922, 5.731], [7.682, 0.322, 10.32], [1.628, 7.661, 5.55], [4.3, 5.82, 13.479], [7.346, 1.88, 10.648], [0.986, 2.712, 8.377], [5.941, 8.342, 8.877], [6.418, 5.698, 6.277], [5.719, 9.681, 7.948], [3.259, 0.801, 11.401], [9.546, 5.616, 15.871], [4.353, 1.982, 7.956], [0.433, 1.247, 5.894], [5.031, 0.62, 5.846], [8.786, 10.09, 6.283], [0.564, 8.836, 11.005], [5.194, 8.283, 10.278], [2.88, 10.468, 14.038], [1.553, 7.498, 8.787], [9.752, 8.802, 6.02], [9.444, 0.815, 5.432], [1.853, 4.984, 5.455], [2.237, 3.831, 13.304], [10.218, 6.16, 10.762], [5.288, 8.191, 11.887], [1.329, 9.664, 12.211], [1.833, 2.845, 12.091], [9.238, 1.423, 14.198], [8.631, 2.74, 10.108], [0.121, 3.906, 9.024], [8.699, 10.322, 7.899], [7.564, 8.4, 9.225], [6.154, 2.363, 9.682], [6.964, 2.214, 12.151], [0.322, 6.586, 9.32], [1.609, 1.852, 9.604], [2.088, 3.343, 7.389], [0.486, 5.32, 11.872], [8.477, 9.766, 9.4], [4.832, 3.009, 9.096], [9.45, 10.514, 13.39], [6.559, 8.877, 12.523], [5.295, 6.881, 6.42], [5.127, 5.085, 17.188], [7.82, 1.342, 23.643], [7.492, 10.092, 21.83], [8.186, 6.429, 19.585], [4.678, 3.592, 15.774], [5.97, 9.406, 15.523], [10.261, 1.347, 23.592], [4.963, 10.098, 21.634], [7.31, 8.234, 19.774], [8.127, 4.505, 16.889], [1.129, 4.842, 22.119], [2.569, 4.841, 23.645], [5.01, 8.346, 23.592], [8.966, 6.592, 23.219], [8.43, 5.737, 13.296], [7.82, 4.842, 23.647], [2.242, 3.092, 21.831], [0.337, 2.945, 19.199], [10.256, 5.944, 13.668], [3.041, 2.969, 14.455], [9.99, 7.356, 16.615], [7.545, 6.443, 17.661], [2.57, 1.341, 23.645], [9.137, 1.772, 19.344], [1.464, 6.895, 17.203], [1.147, 1.294, 20.055], [7.492, 3.093, 21.832], [3.714, 6.591, 23.22], [3.715, 10.09, 23.218], [6.379, 4.843, 22.12], [9.871, 7.099, 18.717], [1.397, 6.718, 19.242], [1.615, 10.419, 18.489], [2.242, 10.092, 21.83], [1.146, 4.741, 19.898], [0.222, 7.701, 14.707], [3.898, 8.887, 12.341], [6.605, 4.908, 20.0], [7.101, 2.78, 17.822], [2.874, 4.394, 16.56], [10.497, 1.284, 15.318], [3.297, 6.318, 18.886], [7.631, 3.045, 19.69], [1.129, 1.342, 22.119], [8.966, 3.092, 23.22], [10.261, 4.847, 23.589], [10.215, 3.099, 21.635], [10.062, 10.091, 18.078], [7.82, 8.342, 23.644], [1.13, 8.342, 22.117], [8.965, 10.092, 23.219], [2.57, 8.34, 23.643], [10.214, 10.101, 21.633], [10.213, 6.601, 21.633], [6.654, 8.489, 17.167], [7.124, 10.326, 17.919], [4.346, 2.784, 18.877], [3.496, 6.407, 16.785], [2.242, 6.59, 21.83], [5.295, 1.261, 18.308], [6.379, 8.342, 22.119], [1.435, 8.616, 19.83], [6.379, 1.341, 22.118], [1.377, 1.928, 17.761], [7.492, 6.591, 21.833], [10.261, 8.347, 23.59], [1.835, 9.745, 16.53], [3.715, 3.091, 23.221], [4.964, 3.098, 21.636], [5.01, 4.846, 23.592], [5.011, 1.344, 23.591], [4.963, 6.601, 21.635], [4.58, 4.744, 19.266], [5.209, 4.566, 13.997], [3.787, 6.64, 14.782], [0.823, 9.824, 14.553], [8.981, 4.491, 19.181], [4.688, 8.031, 17.167], [3.74, 10.531, 18.219], [7.59, 9.516, 14.173], [3.046, 5.108, 12.74], [4.84, 1.636, 16.309], [9.776, 3.25, 17.12], [6.595, 1.3, 20.039], [1.225, 3.105, 15.969], [3.954, 10.061, 15.999], [8.404, 8.499, 16.016], [8.576, 10.09, 19.764], [8.88, 1.173, 17.068], [6.993, 3.84, 15.499], [7.942, 1.006, 15.134], [7.34, 3.932, 13.366]]}, "notes_on_the_results": {"known_limit": "Where our DFT code holds a lanthanide's 4f shell in the core, it uses pslibrary's PAW files with an added f projector. That projector was set by agreement with VASP, so a repeat in VASP isn't wholly independent. "}, "run_times": ["melt and quench of 2 cells with the learned potential PET-MAD, 64 runs (164 atoms): 2,667 to 5,602 s each on 4 vCPUs (AMD EPYC, Intel Xeon).", "r²SCAN relaxation in our DFT code, 127 runs (164 atoms): 112 to 2,844 s each on 16 vCPUs (AMD EPYC, Intel Xeon).", "HSE06 single point in our DFT code, 4 runs (164 atoms): 563 to 2,771 s each on 16 vCPUs (AMD EPYC, Intel Xeon)."]}